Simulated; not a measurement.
{"title": "A matched pair for the selective deposition of Ru: Ru(acac)₂(CO)₂, with no inhibitor, on Cu(111) and on SiOCH", "precursor": "Ru(acac)₂(CO)₂ [bis(acetylacetonato)dicarbonylruthenium]", "co-reactant": "H₂ [hydrogen]", "series": ["Selective deposition: each precursor, with no inhibitor, on two surfaces. The first is bare Cu(111), and the second is methylated amorphous SiO₂ (a model of SiOCH), with 2.8 Si–CH₃ and 1.4 OH per nm²"], "method": "Plane-wave PAW DFT, on periodic slabs. Learned potentials quenched any glass and proposed the poses and paths, and r²SCAN+rVV10 refined the lowest, so it gives the structures, bond lengths and charges. The other functionals' energies are single points on those structures, with hybrids only where the slab has a gap. A lower pose or path may exist, and only a few sorts of first reaction were searched.", "known_errors": "Such calculations failed our test of whether they predict a measured selectivity. A kinetic rule, which we fixed beforehand, turned their energies into a call of growth on one surface, on the other, or with no selectivity. It was right for 22 of 50 published cases (44%), where always saying “no selectivity” is right for 25. Of the 25 selective cases it got 6 and had 3 backwards, and it called 9 of the other 25 selective. Where all the functionals agreed it was right for 19 of 38. On 24 further cases it got 11, as does that same guess. This tests the slabs, the energies and that rule together, and says nothing of any one energy's accuracy. The simpler comparisons of rates that are given here weren't tested themselves, and neither they nor the methods' agreement should be read as a forecast of whether or where a film grows. Each surface is one small, ideal patch, which is taken to stay as it is. A rate is that of the most reactive site that was found, however scarce, so a face with few such sites can seem as reactive as one with many. Steps, grain boundaries, dirt, later reactions, the precursor's decomposition in the gas and the growth of nuclei are left out, so a ratio of first steps' rates isn't a film's selectivity. This method's transition states missed our check against measurements: r²SCAN+rVV10 put 18 of 19, mostly of small molecules on silicon and metals, lower against the gas than experiments do, and was off by 0.38 eV on average (76% of their mean size, or 3.7 decades in a rate at 250 °C), and rev-vdW-DF2 by 0.30 eV (59%). A second check judged r²SCAN+rVV10's mean errors by pass marks that we fixed beforehand. Its measurements are mostly of small molecules, and its desorptions mostly of weakly bound ones, near 200 K. The 55 free-energy barriers to desorption from metals were 22% off, mostly too high, which passes, but is no better than guessing one value for all (rev-vdW-DF2 was 30% off, mostly too low, and misses). Without Au and Ag r²SCAN+rVV10's error is 32%, which would miss. The 31 on bare oxides and graphite were 18% off, which passes (rev-vdW-DF2 was 29% off, and misses). The 20 prefactors of desorption were 1.5 decades off, mostly too high, which only just passes, but is no better than guessing one value for all. The 16 free-energy barriers to a first reaction on metals were 26% off, mostly too low, which misses (rev-vdW-DF2 was 26% off, mostly too low, and misses). The 14 free-energy barriers to a layer's decomposition on metals were 51% off, mostly too high, which misses, and is no better than guessing one value for all (rev-vdW-DF2 was 50% off, and misses). The worst was four times too high, in a perfect layer that left its fragments no free site, and 3 more layers gave no value. The 10 chances that a precursor reacts at a collision were 4.2 decades off, too high in 8, which misses, and is no better than guessing one value for all (rev-vdW-DF2 was 4.0 decades off, too high in 8, and misses). About half of those references are our estimates from the dose that saturates a face, whereas the calculation is for its best site. The 12 chances that H₂ or CH₄ reacts at a collision with a metal were 1.6 decades off, too high in 12, which passes (rev-vdW-DF2 was 1.0 decades off, too high in 10, and passes). The 43 full layers' densities were 27% off, which misses. On metals the outcome was right for 42 of 43 molecules that react on heating, and 18 of 27 that leave whole, which misses. Another 5 of its slowest cases hadn't ended. No rate was checked for a precursor of Mo, Ru or Hf, on a native oxide, or for any precursor on a layer. The SiOCH slab may not be in its lowest form. ", "definitions": "Energies are electronic ones, in eV, with no zero-point term. A binding energy, a top and a reaction energy count from the surface and the molecule apart, and are negative where they lie lower. A reaction's top is its highest saddle, or what stands in for one, and its products may lie higher still. Its barrier is that top above the whole molecule's bound state, as it's given. No barrier was searched between that state and the gas or a path's start, so the desorption barrier is taken as the binding's size. A reaction's values are those of the site where its path was followed, and its product may lie lower at another. A table of the fastest reaction's rates takes each method's own fastest at each temperature. A star marks what is bound to the surface, and ·H a molecule or ligand that has taken up a hydrogen.", "rates": {"about": "Rates are by transition-state theory, from each named method's energies on r²SCAN+rVV10's structures, with a value for each temperature. The spread is the range of the methods' logarithms. rev-vdW-DF2 and optB88-vdW are close kin, so their agreement shows little. Gases are ideal, with their translation, rigid rotation, symmetry number and spin. Calculated vibrations are r²SCAN+rVV10's harmonic ones, of the whole molecule and of the surface's light atoms that it engages. A small imaginary one counts as real, and any under 50 cm⁻¹ is raised to that. Estimated vibrations come from a rule of ours, which turns a gas's rigid motions into soft vibrations and is fitted to calculated ones, so their prefactors are only typical ones. On 919 calculated states, most of them outside that fit, it misses the free energy's thermal part by 12% on average (about 13-fold in a rate at 280 °C), and by far more with bulky ligands, so it's shifted to match a like calculated state where there is one. Every site is taken to cover 0.2 nm², to match the calculated one, to ignore its neighbours and to trap each molecule that strikes it while it's empty. Desorption follows from that by detailed balance. “At once” marks a constant over kT/h, about 10¹³ s⁻¹, where this theory fails and no spread is given. A reaction's rate is how fast an unreacted site is converted for good, if that were its only reaction. A product can fall back until its by-product leaves, or until a further step uses it up, which is assumed to take a second. Only the time that a site spends unreacted is counted, so a rate can exceed that step's. An H atom that splits off an arriving molecule on a metal is assumed not to return. The rate includes the wait for a molecule, so it can't exceed the collisions, and methods that all reach that limit may still differ on the barrier. Tunnelling, other conformers and a weakly bound molecule's free gliding are left out, so the spread isn't the whole error. These are single steps on an ideal face, and not rates of growth.", "celsius": [150, 250, 350], "pressures_Pa": {"precursor": 10, "co-reactant": 100}}, "surfaces": {"Cu(111)": {"is": "bare Cu(111)", "work_function_eV": {"r²SCAN+rVV10": 4.94}}, "SiOCH": {"is": "methylated amorphous SiO₂ (a model of SiOCH), with 2.8 Si–CH₃ and 1.4 OH per nm²", "note": "This is one patch of 1.5 nm² of one glass, whose sites differ from each other and from other patches'. It has strained small rings, and hollows about 5 Å deep. Its methyls are all on top, where a real low-k film also has them inside, and often pores.", "slab's_band_edges_from_the_vacuum_eV": {"r²SCAN+rVV10": {"highest_filled": -7.73, "lowest_empty": -1.43}, "HSE06-D3(BJ)": {"highest_filled": -8.57, "lowest_empty": -1.24}}}}, "precursor_on_the_clean_surfaces": {"Cu(111)": {"cell": "1.48 nm², 108 atoms before the gas, 3×3 k-points and 540 eV", "doubts": ["Some of these results are doubtful; see the notes after them."], "whole_molecule": {"held_by": "3 bonds between its Ru and the face's Cu and 2 bonds between its O and the face's Cu", "shortest_distances_Å": {"its Ru to the face's Cu": 2.64, "its O to the face's Cu": 2.06}, "its_most_stretched_bond": "Ru–O, by 109%", "bader_charge_of_the_bound_molecule_e": -0.83, "binding_energy_eV": {"r²SCAN+rVV10": -1.9, "rev-vdW-DF2": -1.12, "optB88-vdW": -1.38, "spread": "0.78 eV (41%)"}, "vibrations": "calculated"}, "fastest_reaction_by_r²SCAN+rVV10_at_250_C": {"equation": "Ru(acac)₂(CO)₂ → Ru(acac)(CO)₂* + acac*", "doubts": ["Some of these results are doubtful; see the notes after them."], "sort": "scission of its Ru–acac bond", "lengths_at_its_top_Å": {"Ru–O, parting": 2.86}, "bader_charge_of_the_gas's_atoms_at_its_end_e": -1.14, "barrier_eV": {"r²SCAN+rVV10": 0.18, "rev-vdW-DF2": 0.23, "optB88-vdW": 0.25, "spread": "0.07 eV (39%)"}, "reaction_energy_eV": {"r²SCAN+rVV10": -2.13, "rev-vdW-DF2": -1.27, "optB88-vdW": -1.54, "spread": "0.86 eV (40%)"}, "vibrations": "calculated", "log10_prefactor_per_second_at_250_C": 12.6, "notes_on_the_results": {"doubts": ["By r²SCAN+rVV10 at 250 °C its product mostly falls back, so its rate rests on the assumed further step, and would be higher if that is quicker, as when its parts move apart on the metal or one of them desorbs.", "One of its bonds parts where no saddle was located, so its saddle is that of another stage.", "Its reaction energy is that of a lower form of the product, to which no way was calculated."]}}, "other_reactions": [{"equation": "Ru(acac)₂(CO)₂ → C₁₂H₁₃O₆Ru* + H*, by C–H scission", "doubts": ["Its top is the highest structure on the lowest way through all that DFT's search calculated, and may be no true saddle."], "r²SCAN+rVV10": {"reaction_energy_eV": -1.49}}], "notes_on_the_results": {"doubts": ["The bound molecule has a bond far longer than in the gas (Ru–O, by 109%), so it's only loosely called whole. Its binding, and the barriers that count from it, are those of a molecule that has already opened or partly come apart."]}}, "SiOCH": {"cell": "1.45 nm², 109 atoms before the gas, 1×1 k-points and 540 eV", "doubts": ["Some of these results are doubtful; see the notes after them."], "whole_molecule": {"held_by": "1 hydrogen bond between its O and the face's H", "shortest_distances_Å": {"its O to the face's H": 1.87}, "bader_charge_of_the_bound_molecule_e": 0.02, "binding_energy_eV": {"r²SCAN+rVV10": -1.08, "rev-vdW-DF2": -0.96, "optB88-vdW": -1.36, "HSE06-D3(BJ)": -1.18, "ωB97M-V": -1.18, "spread": "0.40 eV (37%)"}, "vibrations": "calculated", "desorption": {"log10_prefactor_per_second_at_250_C": 19.8, "log10_rate_constant_per_second": {"r²SCAN+rVV10": [8.1, 10.4, 11.9], "rev-vdW-DF2": [9.5, 11.5, 12.8], "optB88-vdW": [4.8, 7.7, 9.6], "HSE06-D3(BJ)": [6.9, 9.4, 11.0], "ωB97M-V": [7.0, 9.4, 11.1], "spread": [4.7, 3.8, 3.2]}}}, "fastest_reaction_by_r²SCAN+rVV10_at_250_C": {"equation": "O–H* + Ru(acac)₂(CO)₂ → O–Ru(acac)(CO)₂* + Hacac (one of its paths)", "sort": "exchange of its acac with the face's O–H", "lengths_at_its_top_Å": {"O–H, parting": 1.0, "H–O, forming": 1.51, "Ru–O, forming": 2.65}, "barrier_eV": {"r²SCAN+rVV10": 1.37, "rev-vdW-DF2": 1.34, "optB88-vdW": 1.33, "HSE06-D3(BJ)": 1.25, "ωB97M-V": 1.37, "spread": "0.12 eV (9%)"}, "reaction_energy_with_the_by_product_in_the_gas_eV": {"r²SCAN+rVV10": 0.92, "rev-vdW-DF2": 0.84, "optB88-vdW": 0.69, "HSE06-D3(BJ)": 0.62, "ωB97M-V": 0.91, "spread": "0.30 eV (33%)"}, "the_same_with_the_product_settled_to_a_lower_form_which_the_rates_do_not_use_eV": {"r²SCAN+rVV10": 0.8, "rev-vdW-DF2": 0.74, "optB88-vdW": 0.52, "HSE06-D3(BJ)": 0.44, "ωB97M-V": 0.71, "spread": "0.36 eV (45%)"}, "desorption_barrier_of_the_by_product_eV": {"r²SCAN+rVV10": 1.42, "rev-vdW-DF2": 1.21, "optB88-vdW": 1.48, "HSE06-D3(BJ)": 1.22, "ωB97M-V": 1.48, "spread": "0.27 eV (19%)"}, "vibrations": "calculated", "log10_prefactor_per_second_at_250_C": 12.7}, "other_reactions": [{"equation": "O–H* + Ru(acac)₂(CO)₂ → O–Ru(acac)(CO)₂* + Hacac (one of its paths)", "doubts": ["Some of these results are doubtful; see the notes after them."], "r²SCAN+rVV10": {"reaction_energy_with_the_by_product_in_the_gas_eV": 1.14, "the_same_with_the_product_settled_to_a_lower_form_which_the_rates_do_not_use_eV": 0.84}, "notes_on_the_results": {"doubts": ["Its rate has the by-product leave before the product takes its settled form. If the two go together, the reaction may last more readily than its rate says, by up to 2.6 decades in r²SCAN+rVV10 at 250 °C."]}}, {"equation": "Ru(acac)₂(CO)₂ → Ru(acac)₂(CO)* + CO", "r²SCAN+rVV10": {"reaction_energy_with_the_by_product_in_the_gas_eV": 0.68}}], "notes_on_the_results": {"doubts": ["D3's coefficients for Ru switch near these structures, by a step of about 0.10 eV for each such atom, so HSE06-D3(BJ)'s values are less sure."]}}}, "co_reactant_on_the_clean_surface": {"Cu(111)": {"cell": "0.88 nm², 64 atoms before the gas, 4×4 k-points and 510 eV", "whole_molecule": {"held_by": "no bond or hydrogen bond, going by distances", "shortest_distances_Å": {"its H to the face's Cu": 2.99}, "bader_charge_of_the_bound_molecule_e": -0.01, "binding_energy_eV": {"r²SCAN+rVV10": -0.04, "rev-vdW-DF2": -0.04, "optB88-vdW": -0.06, "spread": "0.02 eV"}, "vibrations": "calculated", "desorption": {"log10_prefactor_per_second_at_250_C": 11.4, "log10_rate_constant_per_second": {"r²SCAN+rVV10": [11.9, 11.8, 11.7], "rev-vdW-DF2": [12.0, 11.9, 11.8], "optB88-vdW": [11.8, 11.7, 11.6], "spread": [0.2, 0.2, 0.2]}}}, "fastest_reaction_by_r²SCAN+rVV10_at_250_C": {"equation": "H₂ → H* + H*", "doubts": ["Some of these results are doubtful; see the notes after them."], "sort": "scission of its H–H bond", "lengths_at_its_top_Å": {"H–H, parting": 0.91}, "bader_charge_of_the_gas's_atoms_at_its_end_e": -0.6, "barrier_eV": {"r²SCAN+rVV10": 0.37, "rev-vdW-DF2": 0.57, "optB88-vdW": 0.68, "spread": "0.31 eV (84%)"}, "top_eV": {"r²SCAN+rVV10": 0.33, "rev-vdW-DF2": 0.53, "optB88-vdW": 0.62, "spread": "0.29 eV (88%)"}, "reaction_energy_eV": {"r²SCAN+rVV10": -0.73, "rev-vdW-DF2": -0.38, "optB88-vdW": -0.28, "spread": "0.45 eV (62%)"}, "vibrations": "calculated", "log10_prefactor_per_second_at_250_C": 9.6, "notes_on_the_results": {"doubts": ["By r²SCAN+rVV10 at 250 °C its H could return within a second, so its rate holds only if that H is carried off.", "Its reaction energy is that of a lower form of the product, to which no way was calculated."]}}, "log10_rate_of_the_fastest_reaction_per_site_per_second": {"r²SCAN+rVV10": [0.7, 1.4, 1.8], "rev-vdW-DF2": [-1.7, -0.6, 0.2], "optB88-vdW": [-2.8, -1.5, -0.6], "spread": [3.5, 2.9, 2.4]}}}, "co_reactant_on_what_the_precursor_leaves_at_250_C": {"SiOCH": {"the_fragment": "It's the product of O–H* + Ru(acac)₂(CO)₂ → O–Ru(acac)(CO)₂* + Hacac. The fragment is taken as given. By r²SCAN+rVV10 at 250 °C and 10 Pa it forms at 10^-6.6 s⁻¹ for each site. An atom that is called the face's may be the fragment's.", "cell": "1.45 nm², 127 atoms before the gas, 1×1 k-points and 540 eV", "whole_molecule": {"held_by": "2 bonds between its H and the face's Ru", "shortest_distances_Å": {"its H to the face's Ru": 1.75}, "its_most_stretched_bond": "H–H, by 13%", "bader_charge_of_the_bound_molecule_e": 0.04, "binding_energy_eV": {"r²SCAN+rVV10": -0.54, "rev-vdW-DF2": -0.41, "optB88-vdW": -0.37, "HSE06-D3(BJ)": -0.39, "ωB97M-V": -0.53, "spread": "0.17 eV (31%)"}, "vibrations": "calculated", "desorption": {"log10_prefactor_per_second_at_250_C": 15.5, "log10_rate_constant_per_second": {"r²SCAN+rVV10": [10.4, 11.4, 12.0], "rev-vdW-DF2": [12.0, 12.6, 13.1], "optB88-vdW": [12.5, "at once", "at once"], "HSE06-D3(BJ)": [12.2, 12.9, "at once"], "ωB97M-V": [10.6, 11.5, 12.1], "spread": [2.1, null, null]}}}, "fastest_reaction_by_r²SCAN+rVV10_at_250_C": {"equation": "Ru(acac)(CO)₂* + H₂ → RuH(CO)₂* + Hacac", "sort": "transfer of its hydrogen to the fragment's acac", "lengths_at_its_top_Å": {"H–H, parting": 1.1, "H–O, forming": 1.27, "Ru–H, forming": 1.69}, "barrier_eV": {"r²SCAN+rVV10": 0.86, "rev-vdW-DF2": 0.8, "optB88-vdW": 0.86, "HSE06-D3(BJ)": 0.83, "ωB97M-V": 0.96, "spread": "0.16 eV (19%)"}, "top_eV": {"r²SCAN+rVV10": 0.31, "rev-vdW-DF2": 0.39, "optB88-vdW": 0.49, "HSE06-D3(BJ)": 0.44, "ωB97M-V": 0.43, "spread": "0.18 eV (58%)"}, "reaction_energy_with_the_by_product_in_the_gas_eV": {"r²SCAN+rVV10": 0.73, "rev-vdW-DF2": 0.64, "optB88-vdW": 0.97, "HSE06-D3(BJ)": 0.63, "ωB97M-V": 0.79, "spread": "0.34 eV (47%)"}, "the_same_with_the_product_settled_to_a_lower_form_which_the_rates_do_not_use_eV": {"r²SCAN+rVV10": 0.61, "rev-vdW-DF2": 0.53, "optB88-vdW": 0.81, "HSE06-D3(BJ)": 0.47, "ωB97M-V": 0.66, "spread": "0.34 eV (56%)"}, "desorption_barrier_of_the_by_product_eV": {"r²SCAN+rVV10": 1.52, "rev-vdW-DF2": 1.36, "optB88-vdW": 1.59, "HSE06-D3(BJ)": 1.48, "ωB97M-V": 1.57, "spread": "0.23 eV (15%)"}, "vibrations": "calculated", "log10_prefactor_per_second_at_250_C": 12.6}, "log10_rate_of_the_fastest_reaction_per_site_per_second": {"r²SCAN+rVV10": [-1.1, -0.2, 0.4], "rev-vdW-DF2": [-1.9, -0.9, -0.3], "optB88-vdW": [-3.5, -1.9, -1.1], "HSE06-D3(BJ)": [-2.5, -1.4, -0.7], "ωB97M-V": [-2.4, -1.3, -0.6], "spread": [2.4, 1.7, 1.5]}}}, "comparison": {"about": "These are calculated steps on ideal slabs, and no forecast of whether or where a film grows, even where the methods agree. A rule that we built on such steps called 22 of 50 published cases of selective deposition rightly (44%), where always saying “no selectivity” gets 25. What follows comes from the same states as the rates above. The precursor's uptake is how often an empty site gains it for at least a second. Where the bound molecule stays that long, every collision is assumed to count, less any that a calculated saddle before that state turns back. Otherwise it's the collisions times the chance of its likeliest reaction that leaves its central atom there. It has a range where a product can fall back or carry that atom off, or where the whole molecule, if it ignored its neighbours, would fill most sites but leaves within a second, as the further step that uses that state up takes a second or no time. Where r²SCAN+rVV10 has a by-product leave within that second, its calculated exit is the further step, and gives no range.", "log10_of_the_precursor's_uptake_on_Cu(111)_over_that_on_SiOCH": {"r²SCAN+rVV10": ["10.5 to 12.1", 10.6, 9.6], "rev-vdW-DF2": ["9.2 to 12.4", "5.4 to 11.4", "3.6 to 10.6"], "optB88-vdW": ["6.2 to 8.9", "4.5 to 7.9", "1.7 to 7.4"], "spread": [4.3, 6.1, 7.9]}, "at_250_C": "By r²SCAN+rVV10, on Cu(111) the precursor is taken up by reacting (Ru(acac)₂(CO)₂ → Ru(acac)(CO)₂* + acac*), at about 10^4 s⁻¹. On Cu(111) that uptake is an empty site's, but most sites hold the whole molecule, and so react at about 10^3 s⁻¹. On Cu(111) part of that reaction's way has no calculated top, so the rate may be too high. On SiOCH the precursor is taken up by reacting (O–H* + Ru(acac)₂(CO)₂ → O–Ru(acac)(CO)₂* + Hacac (one of its paths)), at about 10^-7 s⁻¹. Its calculated uptake is at least tenfold faster on Cu(111) by all 3 methods."}, "run_times": {"about": "Measured hours of all the calculations that this pair draws on, most of which other records share. A card is a GPU.", "programs": ["dft", "dft", "PET-MAD-S 1.6.0", "dft-python", "simple-dftd3 1.7"], "r²SCAN+rVV10": {"core_hours": 2773.13}, "rev-vdW-DF2": {"core_hours": 170.91}, "optB88-vdW": {"core_hours": 129.97}, "HSE06-D3(BJ)": {"core_hours": 34.27}, "ωB97M-V": {"core_hours": 171.1, "card_hours": 0.01}, "searches, and other runs": {"core_hours": 562.24, "card_hours": 0.14}}}